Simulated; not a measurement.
{"formula": "CaCuO2", "space_group": "Pnma", "property": "altermagnetism and spin splitting", "method": {"name": "r²SCAN+U (U = 3 eV on Cu)", "program": "dft", "known_error": "Its classing of a given order agreed with a second analysis for all 137 antiferromagnets in our tests, and r²SCAN overstated the largest splitting by 40% in the one metal that we set against photoemission (Yang et al., arXiv:2405.12575)."}, "notes": ["These values belong to the calculated collinear order, which may well not be the real one, and another order would have others.", "The remaining notes are on the crystal's structure and ground state.", "In our tests on ten oxides and oxychlorides of divalent Cu, the gap in r²SCAN with a U missed measured ones by 0.4 eV on average, and was from 1.0 too narrow to 0.4 too wide.", "r²SCAN+U can choose the wrong magnetic order, or give one to a crystal that really has none."], "caution": "The crystal's structure or ground state is in some doubt; see the notes after the results.", "values": {"is_altermagnet": true, "largest_spin_moment_within_a_sphere_μB": 0.61, "wave_type": "d", "mean_splitting_in_the_top_1_eV_of_filled_states_eV": 0.023, "mean_splitting_in_the_bottom_1_eV_of_empty_states_eV": 0.007, "largest_splitting_in_those_filled_states_eV": 0.193, "is_clearly_below_other_sorts_of_order": null, "best_other_order_less_best_altermagnet_meV_per_magnetic_atom": 0.8}, "measured": ["Measured on CaCuO2 (P4/mmm): ordered moment 0.51 μB (for Cu)."], "structure": {"cell": {"a": 5.36, "b": 3.245, "c": 10.543}, "sites": [["Ca", "4c", 0.0801, 0.25, 0.1398], ["Cu", "4c", 0.4383, 0.25, 0.8884], ["O", "4c", 0.1741, 0.25, 0.7625], ["O", "4c", 0.228, 0.25, 0.4983]], "relaxed_in": "r²SCAN+U (U = 3 eV on Cu)", "starting_structure": "a calculated one from the Alexandria database"}, "ground_state": {"method": "r²SCAN+U", "program": "dft", "energy_above_hull_meV_per_atom": 30, "magnetic_order": "antiferromagnetic"}, "notes_on_the_results": {"notes": ["In the calculated order, spins are parallel out to 3.25 Å, and opposed in all of the Cu–Cu pairs at 3.96 Å and in all at 5.12 Å. The real crystal's pattern can be another.", "It is an altermagnet, of d-wave type. No translation or inversion takes one spin's atoms to the other's, but a twofold screw rotation does. So the two spins' bands are split, with a sign that changes across two surfaces through Γ. Of the orders that were searched, the best that isn't an altermagnet lies 1 meV per Cu higher. That compares the best order of each sort on the structure and k-points of the search's rougher runs, and so leaves out what each gains by relaxing. An order that alternates from cell to cell is no altermagnet. For each of the 7 distinct ways to double the cell, the one that is most like this order was also run, with no atom moved from this order's own relaxed structure. The lowest of those, which alternates across the (010) planes, lies 0.8 meV per Cu higher. The energy that is given for the best other order counts the lowest of the doubled cells too.", "The splittings leave out spin–orbit coupling, and are between each band and the same band of the other spin at its k-point. A mean splitting is over a mesh of 1,009 k-points that is skewed to keep off the planes where symmetry allows no splitting. The largest splitting found in the top 1 eV of the filled states is 0.19 eV, between −1.19 and −1.00 eV from the valence top, at a point near k = (0.37, 0.05, 0.28). Bands are paired in order of energy, which understates a splitting where they cross. Here k is in the reciprocal axes of the conventional cell.", "The remaining notes are on the crystal's structure and ground state.", "Another structure of this formula, one from the Materials Project in space group P4/mmm, lies 18 meV per atom below the crystal.", "In rougher runs, whose k-points may differ, another magnetic order lies only 1.0 meV per Cu above the one that is given, and has a gap in r²SCAN+U that is about 0.3 eV wider."]}, "run_times": {"this_property": ["r²SCAN+U single point with band energies, 2 runs (16 atoms, 216 k-points, bands at 252 k-points, spin-polarised): 27 to 36 s each on 16 vCPUs (AMD EPYC).", "r²SCAN+U single point, 8 runs (spin-polarised): from 13 s (16 atoms, 96 k-points) to 33 s (32 atoms, 48 k-points) on 16 vCPUs, summing to 2.6 min.", "Together these used 59 vCPU-minutes."]}}